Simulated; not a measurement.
{"formula": "SrAuBi3", "space_group": "Pmn2_1", "property": "optical response and colour of a metal", "method": {"name": "r²SCAN+rVV10", "program": "dft", "known_error": "In our tests on 21 metals, its reflectance near 633 nm missed the measured one by 4 percentage points in the median, but by 19 to 28 in copper, TiN and AuAl₂, and in an earlier test by 38 in VN."}, "notes": ["The spectrum is that of independent particles, without local fields or spin–orbit coupling. The free electrons' damping isn't calculated, but taken as 0.1 eV. The transitions between bands are smeared by 0.1 eV, and their lifetimes, which would smooth peaks and dips, are left out.", "A reflectance is a flat surface's at normal incidence, and the colour is that of its mirror reflection in daylight. They and ε are means over polarisations. The film is free-standing and has that mean ε, and the sunlight is AM1.5G. The sphere is far smaller than the wavelength, and a value for a range is a mean over photon energy. The dip is the lowest clear local minimum from 390 to 750 nm, and its place is only rough.", "r²SCAN+rVV10 puts the filled d bands of Au too high, so any transitions from them begin too low, in a true metal by some tenths of an eV.", "The lowest plasmon is taken as the first energy at which ε₁ rises through zero with an ε₂ under 2, or under 5 if that zero is sharp. The strongest peak of energy loss can lie far higher. Over 8 eV ε₁ often grazes zero, so the plasmon can be many eV wide, and another zero could have counted. Its energy hasn't been tested against measurement."], "values": {"unscreened_plasma_energy_of_free_electrons_eV": 3.35, "least_unscreened_plasma_energy_over_polarisations_eV": 3.03, "polarisation_of_plasmon_and_onset": "along c", "lowest_plasmon_eV": 11.77, "interband_onset_eV": null, "reflectance_percent": {"450 nm": 51, "550 nm": 56, "633 nm": 54, "650 nm": 54}, "permittivity_at_633_nm": {"ε1": -0.14, "ε2": 20}, "dip_in_reflectance": {"wavelength_nm": 410, "reflectance_percent": 48}, "interband_ε2": {"0.5 eV": 50, "0.75 eV": 33, "1 eV": 32, "1.25 eV": 34, "1.5 eV": 22, "2 eV": 20, "3 eV": 13, "5 eV": 6.1}, "plasmonic_quality_−ε1/ε2_at_633_nm": 0.01, "colour_CIELAB": {"L*": 79, "a*": -3, "b*": 4, "C*": 5}, "sunlight_absorbed_by_an_opaque_piece_percent": 43, "daylight_through_a_10_nm_film_percent": 23, "width_of_hyperbolic_range_eV": 0.0, "absorption_of_a_small_sphere_in_water_um2_per_um3": {"400 to 700 nm": 16, "700 to 1350 nm": 5.4}, "mean_interband_ε2_from_800_to_2500_nm": 33}, "structure": {"cell": {"a": 6.69, "b": 7.032, "c": 6.657}, "sites": [["Sr", "2a", 0, 0.2485, 0], ["Au", "2a", 0, 0.889, 0.3442], ["Bi", "2a", 0, 0.5929, 0.6334], ["Bi", "4b", 0.2475, 0.2062, 0.495]], "relaxed_in": "r²SCAN+rVV10", "starting_structure": "a calculated one from the Alexandria database"}, "ground_state": {"method": "r²SCAN+rVV10", "program": "dft", "energy_above_hull_meV_per_atom": 120, "magnetic_order": "none"}, "notes_on_the_results": {"notes": ["The free electrons' plasma energy is 3.35 eV (3.0 along a, 3.5 along b and 3.5 along c). The plasmon is given for light polarised along c, where the crystal conducts best. That polarisation's ε₁ first rises through zero at 0.95 eV, but with an ε₂ of 24 that is too damped to count as a plasmon. The lowest zero that is sharp, or has little loss, is the plasmon at 11.77 eV.", "For light polarised along c, the ε₂ of the transitions between bands is already over 1 at 0.3 eV, the lowest energy that is looked at, so no onset is given. A clear window, in which it stays under 1 just above the plasmon, is looked for only where the plasmon lies under 5 eV.", "At 633 nm, by axis, ε is −2.7 + 22i along a, −1.3 + 23i along b and 3.6 + 16i along c. Depending on the polarisation, it reflects 58% along a, 57% along b and 47% along c, a contrast of 11 points.", "The absorption of a small sphere of it in water has no strong, clear peak between 0.5 and 5 eV, but rises to 89 μm² per μm³ by 5 eV. The sphere's plasmon needs ε₁ near −3.5 and a small ε₂.", "From 1.20 eV to 2.25 eV, ε₁ is negative for one polarisation and positive for another, and that is the widest of several such stretches. But to count as hyperbolic it has to be larger in size than ε₂ in both, and no such range is 0.05 eV wide. Within that stretch it comes nearest at 1.60 eV, where ε is −7.6 + 24i along a, 6.0 + 22i along b and 2.2 + 17i along c."]}, "run_times": {"this_property": ["r²SCAN+rVV10 single point with independent-particle optics (10 atoms, 200 k-points, 100-point k-mesh for the optics, 171 bands, k·p interpolation between the k-points): 2.9 min on 4 vCPUs (Intel Xeon)."]}}